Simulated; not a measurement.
{"formula": "Cu2Ga2Se3S", "space_group": "C2", "property": "point defect", "of": {"defect": "Cu vacancy"}, "method": {"name": "HSE06 supercell at one k-point, with the atoms held where r²SCAN left them after a search in PBEsol, and corrected for its size", "program": "VASP 6.6.1, with our DFT code for the band gap and the permittivities, and pydefect 0.10.1 for the correction", "known_error": "This sort of defect wasn't checked systematically, but donors' levels deeper than 0.1 eV were 0.3 eV from measured ones on average, and anion vacancies' 0.5 eV."}, "notes": ["Charges from +1 to −1 were calculated, in a supercell of 48 atoms whose images lie 10.3 Å apart. There, at one mean-value k-point, away from Γ, VASP relaxed six defect structures with PBEsol, and then, with r²SCAN, the best at each charge that the defect held. A relaxation stops, often at its first step in the second functional, once it is predicted to gain under 4 meV more in the first or 8 meV in the second, and that gain is counted. One that runs out of steps may have up to 50 meV left. The size correction (after Kumagai and Oba) uses a static permittivity of 11.0 to 11.8 by axis.", "A shallow level's depth isn't the hybrid's own, since the model takes its mass and permittivity from the study in r²SCAN.", "The remaining notes are on the crystal's structure and ground state.", "r²SCAN puts Cu's and Ag's filled d levels too high, so such a compound's gap is typically 0.6 to 1.1 eV too narrow, and can close."], "caution": "Some of these results are doubtful; see the notes after them.", "values": {"host_band_gap_eV": 1.54, "stable_charges": [0, -1], "transition_levels": [{"charges": "0/-1", "above_valence_band_eV": 0.05, "below_conduction_band_eV": 1.49, "kind": "shallow acceptor"}]}, "structure": {"cell": {"a": 12.236, "b": 5.542, "c": 5.526, "beta": 116.53}, "sites": [["Cu", "4c", 0.1177, 0, 0.8518], ["Ga", "4c", 0.1232, 0.4804, 0.3787], ["Se", "2a", 0, 0.7396, 0], ["Se", "4c", 0.2502, 0.735, 0.7568], ["S", "2b", 0, 0.2409, 0.5]], "relaxed_in": "r²SCAN", "starting_structure": "a calculated one from the Open Quantum Materials Database"}, "ground_state": {"method": "r²SCAN", "program": "our DFT code", "energy_above_hull_meV_per_atom": 4, "magnetic_order": "none"}, "notes_on_the_results": {"notes": ["VASP then ran HSE06 on two of the defect's structures and on the perfect cell, with the atoms held. Those are the states that were stable in r²SCAN or might become so, and the hybrid hasn't tested any other charge. The valence-band top is the perfect cell's highest level, moved by r²SCAN's step from its k-point to the true top, and the gap of 1.5 eV is HSE06's by our DFT code.", "As the Fermi level rises through the gap, the defect's charge goes from 0 to −1. (0/−1) is shallow: no deeper state of its hole was found, and a hydrogen-like model with a calculated band mass of 0.45 free-electron masses binds it by roughly 0.048 eV. No positive state was found to be stable in the gap.", "Counting from the valence-band top, the study from r²SCAN's energies, in the same gap, has (0/−1) shallow, about 0.048 eV from the valence-band top by a hydrogen-like model.", "At a charge of −1, its nearest S (at first 2.27 Å away) moves about 0.05 Å inwards, and its 3 nearest Se (at first 2.42 Å away) move about 0.1 Å inwards.", "In HSE06 some of the charge is in a band at a charge of 0, so that state is left out.", "These further numbers aren't settled. A state at a charge of 0 isn't counted, since some of the charge is in a band. If it is counted, then by HSE06's own states, at 0 and −1, (0/−1) lies 0.07 eV above the valence-band top. The energy of so spread a hole depends on the cell. At its one k-point, the perfect crystal's highest filled level lies 0.17 eV below the valence-band top, and the hole gains up to 0.13 eV by exchange with itself."]}, "run_times": {"this_property": ["Our DFT code, r²SCAN single point (8 atoms, 60 k-points): 14 s on 4 vCPUs (AMD EPYC).", "Our DFT code, HSE06 single point (8 atoms, 5×5×5 k-mesh): 1.7 min on 16 vCPUs (AMD EPYC).", "Our DFT code, r²SCAN single point with band energies (8 atoms, 135 k-points, bands at 4 k-points): 16 s on 4 vCPUs (AMD EPYC).", "Our DFT code, r²SCAN DFPT Γ-point phonons, permittivity and Born charges with their ground state (8 atoms, 245 k-points, further k-points of its own for the field's response): 2.4 min on 16 vCPUs (AMD EPYC).", "pydefect, finite-size charge corrections, 6 runs: 1 to 2 s each on 4 vCPUs (AMD EPYC), summing to 11 s.", "Its runs, timed or not, include those on the perfect crystal, and the semilocal search for the defect's structures."]}}